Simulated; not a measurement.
{"formula": "RbKPtSe2", "space_group": "Imm2", "property": "relaxed structure and formation energy", "method": {"name": "r²SCAN+rVV10", "program": "our DFT code"}, "notes": ["A learned potential took the relaxation's first steps, and DFT finished it. No distortion of lower symmetry was looked for, except any that an order of spins or orbitals brings, so the crystal may be unstable against one.", "The values with spin–orbit coupling rest on a further run, with no atom moved. All the others leave it out. In our tests on six compounds, our DFT code and VASP differed by 0.01 eV per atom on average in the coupling's effect on the formation energy.", "The hull is built from a list of measured and predicted phases of these elements, in the same method. Most of those were relaxed by a learned potential and then loosely by DFT, which in a few left the potential's cell as it was.", "In our tests the cohesive energies of 22 transition metals missed by 0.4 eV per atom on average, and a compound carries its elements' errors in proportion.", "The formation energy is relative to bcc Rb, bcc K, fcc Pt and trigonal Se.", "Our list of phases has no other structure of this formula, so none was compared.", "The gap in r²SCAN+rVV10 is typically 20 to 30% too narrow, by our tests."], "structure": {"cell": {"a": 3.765, "b": 7.461, "c": 9.84}, "sites": [["Rb", "2a", 0, 0, 0], ["K", "2a", 0, 0, 0.3963], ["Pt", "2b", 0, 0.5, 0.1952], ["Se", "4d", 0, 0.2182, 0.6956]], "relaxed_in": "r²SCAN+rVV10", "before_relaxation": {"source": "a calculated one from the Open Quantum Materials Database", "space_group": "Imm2", "cell": {"a": 3.83, "b": 7.518, "c": 10.122}, "sites": [["Rb", "2a", 0, 0, 0], ["K", "2a", 0, 0, 0.397], ["Pt", "2b", 0, 0.5, 0.1972], ["Se", "4d", 0, 0.2164, 0.6973]]}}, "values": {"formation_energy_eV_per_atom": -1.054, "energy_above_hull_meV_per_atom": 6, "cohesive_energy_eV_per_atom": 3.71, "band_gap_eV": 1.25, "gap_is_direct": false, "least_direct_gap_eV": 1.85, "density_g_per_cm3": 5.74, "volume_Å3_per_atom": 27.64, "magnetic_order": "none", "formation_energy_with_spin_orbit_eV_per_atom": -1.038, "band_gap_with_spin_orbit_eV": 1.23, "least_direct_gap_with_spin_orbit_eV": 1.72, "dimensions_of_bonding": 3, "is_polar": true, "nearest_neighbours_Å": {"Pt–Se": 2.49, "K–Se": 3.37, "Rb–Se": 3.41}, "neighbours": {"Rb": "6 Se (2 at 3.41 and 4 at 3.42 Å)", "K": "6 Se (2 at 3.37 and 4 at 3.44 Å)", "Pt": "4 Se at 2.49 Å [PtSe₄ square, angles 82 to 98°]", "Se": "2 Pt at 2.49 Å (98° apart), 3 K (1 at 3.37 and 2 at 3.44 Å) and 3 Rb (1 at 3.41 and 2 at 3.42 Å)"}, "shortest_distances_of_other_pairs_Å": {"K–Pt": 3.49, "Rb–Pt": 3.54, "Rb–Rb": 3.77, "K–K": 3.77, "Pt–Pt": 3.77, "Rb–K": 3.9}, "lowest_mixture_of_other_formulas": [{"formula": "K2PtSe2", "space_group": "Immm", "share_of_atoms": 0.5, "formation_energy_eV_per_atom": -1.061, "structure_is_from": "the Materials Project"}, {"formula": "Rb2PtSe2", "space_group": "Immm", "share_of_atoms": 0.5, "formation_energy_eV_per_atom": -1.057, "structure_is_from": "the Materials Project"}], "energy_above_that_mixture_meV_per_atom": 6}, "notes_on_the_results": {"notes": ["Through its 4 Se, Pt shares edges with 2 Pt. That count leaves out Rb and K.", "No moments survive from a start with parallel spins.", "The band gap is indirect, from Γ to a point near k = (0.26, 0.5, 0). The least direct gap lies at a point near k = (0.22, 0.47, 0). Here k is in the reciprocal axes of the conventional cell."], "on_the_method": {"known_error": "On compounds with a large volume per atom in our tests, it missed measured formation enthalpies by 0.06 eV per atom and volumes by 1.7% on average. Its competing phases and elements may have used any of our builds. Put on one zero, their energies agreed within 0.13 meV per atom in nine of ten, but about one magnetic run in fifty ended in another state."}}, "run_times": {"relaxation_and_ground_state": ["The learned potential PET-MAD, first guess at the structure, which DFT may not use (5 atoms): 10 s on 4 vCPUs (AMD EPYC).", "Our DFT code, r²SCAN+rVV10 single point, 3 runs (5 atoms): from 8 s (48 k-points) to 12 s (288 k-points) on 4 vCPUs (Intel Xeon), summing to 29 s.", "Our DFT code, r²SCAN+rVV10 relaxation (5 atoms, 72 k-points, 5 steps): 10 s on 4 vCPUs (Intel Xeon).", "Our DFT code, r²SCAN+rVV10 single point with band energies, 4 runs (5 atoms, 72 k-points): from 10 s (bands at 34 k-points) to 27 s (bands at 102 k-points) on 4 vCPUs (Intel Xeon), summing to 70 s.", "Our DFT code, r²SCAN+rVV10+SOC single point with band energies (5 atoms, 48 k-points, bands at 12 k-points): 13 s on 4 vCPUs (Intel Xeon).", "Together these used 8.8 vCPU-minutes."]}}